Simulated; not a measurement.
{"formula": "SrCo2Si", "space_group": "R-3m", "property": "Bader charges", "method": {"name": "r²SCAN, with Bader's analysis of the density", "program": "our DFT code", "known_error": "In our tests on over 100 crystals, our DFT code's and VASP's mean charges of an element differed by 0.01 e in the median, and by about 0.3 e at most, in perchlorates, where our DFT code's match a calculation with all the electrons."}, "notes": ["A Bader charge is not an oxidation state: in a salt it's usually smaller, and in an alloy it also counts how the atoms share the space.", "Our own script averages the atoms' charges, and gives any maximum of the density on a bond between two like atoms of a non-metal or metalloid to those atoms.", "Electrons between the atoms, as in an electride, count as an atom's unless the density has a maximum there.", "The remaining notes are on the crystal's structure and ground state.", "r²SCAN puts the magnetic metals Cr, Fe and Co too low in energy beside many of their compounds, so one that has been made can seem unstable, most of all where that element is among its competing phases.", "r²SCAN can give a metal moments that are too large, or that the real one lacks, and can choose the wrong order."], "caution": "The crystal's structure or ground state is in some doubt; see the notes after the results.", "structure": {"cell": {"a": 4.067, "c": 16.238}, "sites": [["Sr", "3a", 0, 0, 0], ["Co", "6c", 0, 0, 0.1784], ["Si", "3b", 0, 0, 0.5]], "relaxed_in": "r²SCAN", "starting_structure": "a calculated one from the Alexandria database"}, "values": {"mean_charges_e": {"Sr": 1.34, "Co": -0.41, "Si": -0.52}, "mean_basin_volumes_Å3": {"Sr": 21.1, "Co": 17.2, "Si": 22.1}}, "ground_state": {"method": "r²SCAN", "program": "our DFT code", "energy_above_hull_meV_per_atom": 32, "magnetic_order": "antiferromagnetic", "kind_of_order_is_decided_in_this_method": false}, "notes_on_the_results": {"notes": ["The remaining notes are on the crystal's structure and ground state.", "The magnetic order is undecided, since the lowest states are too close to rank with confidence."]}, "run_times": {"this_property": ["Our DFT code, r²SCAN single point with Bader charges (8 atoms, 1,568 k-points, spin-polarised): 58 s on 16 vCPUs (Intel Xeon)."]}}